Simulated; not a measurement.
{"formula": "Rb6Ag2O", "space_group": "P6_3mc", "property": "orbital make-up of the electronic states", "method": {"name": "r²SCAN, with Löwdin's projections of the states", "program": "our DFT code", "known_error": "In our tests on 61 crystals, our DFT code and VASP agreed within 0.05 eV on a centre and 1 point on a share nine times in ten, but another choice of orbitals often changes a share by 10 to 60% of itself, and typically moves a centre by 0.1 eV, or by 0.3 for an early metal's d and 0.7 for a metal's p."}, "notes": ["Our DFT code projects the states on free atoms' orbitals, made orthogonal by Löwdin's method, and our own script averages over energy, so counts and shares are approximate.", "A shell's centre is the mean energy of the middle 80% of its filled states, over all its element's atoms, and its marks are the means around their 10% and 90% points. Its count includes its share of the bonds, so a formally empty shell has one too.", "What a shell has below the lowest energy that is counted, as in the 2s bands of N, O and F, is left out, so its count can be short.", "Energies are from the Fermi level, and states are counted down to −12 eV, or −17 for Rb 4p. A shell may have gaps between its marks, so its centre is a mean and needn't be a level. Weight in a distant band can pull a mark far out, and the centre too.", "Densities of states are of both spins, and are converged to about 5%, except beside narrow peaks and in dips. Those at the Fermi level are averaged over about 0.1 eV, so beside a steep edge they take in its tail.", "The empty d shell of Rb isn't projected on, though those of Ca, Sr and Ba are. So the other atoms' figures take in part of that weight, and can read up to about a fifth higher than they would beside one of those three.", "These states are calculated without spin–orbit coupling, which would split Rb 4p."], "caution": "Some of these results are doubtful; see the notes after them.", "structure": {"cell": {"a": 8.118, "c": 13.556}, "sites": [["Rb", "6c", 0.1702, 0.8298, 0], ["Rb", "6c", 0.4878, 0.5122, 0.2248], ["Ag", "2a", 0, 0, 0.2296], ["Ag", "2b", "1/3", "2/3", 0.4883], ["O", "2b", "1/3", "2/3", 0.1058]], "relaxed_in": "r²SCAN", "starting_structure": "a calculated one from the Alexandria database"}, "values": {"filled_shells": {"Rb 4p": {"electrons_per_atom": 6.0, "centre_eV": -13.13, "lower_mark_eV": -13.4, "upper_mark_eV": -12.9}, "Ag 4d": {"electrons_per_atom": 10.0, "centre_eV": -4.52, "lower_mark_eV": -4.6, "upper_mark_eV": -4.5}, "O 2p": {"electrons_per_atom": 5.3, "centre_eV": -2.08, "lower_mark_eV": -2.2, "upper_mark_eV": -2.0}}, "states_at_the_fermi_level_per_eV_per_atom": 0.4, "mean_states_per_eV_per_atom_in_ranges_from_the_fermi_level": {"−1.5 to 0 eV": 0.15, "−0.3 to 0 eV": 0.35, "0 to 0.3 eV": 0.55, "0 to 1.5 eV": 0.71}, "shares_at_the_fermi_level_percent": {"O 2p": 3, "the rest": 97}, "states_at_the_fermi_level_per_eV_per_atom_of_its_element": {"Ag 4d": 0.003, "O 2p": 0.12}}, "ground_state": {"method": "r²SCAN", "program": "our DFT code", "energy_above_hull_meV_per_atom": 80, "magnetic_order": "none"}, "notes_on_the_results": {"notes": ["Within 1.5 eV of the Fermi level the density of states, per eV and atom and averaged over about 0.1 eV, is highest (1.16) at the upper end of that range. Unaveraged, it is under 0.002, as in a gap or a very light band, from about −1.98 to −0.63 eV.", "The rest of the states lies in shells that aren't named, such as most elements' outer s, or in no orbital, as between the atoms. At the Fermi level it is so large that the named shells are a poor description. Most metals' empty p shells aren't projected on, so their neighbours' counts and shares take in part of that weight."]}, "run_times": {"this_property": ["Our DFT code, r²SCAN single point with density of states (18 atoms, 75 k-points, 500-point k-mesh for the density of states): 83 s on 16 vCPUs (Intel Xeon)."]}}